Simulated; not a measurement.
{"formula": "La2CuGe2", "space_group": "C2/m", "property": "Bader charges", "method": {"name": "r²SCAN, with Bader's analysis of the density", "program": "our DFT code", "known_error": "In our tests on over 100 crystals, our DFT code's and VASP's mean charges of an element differed by 0.01 e in the median, and by about 0.3 e at most, in perchlorates, where our DFT code's match a calculation with all the electrons."}, "notes": ["Sites are numbered by element in the order of the structure's list, and are given only where an element's atoms differ by 0.05 e or more.", "A Bader charge is not an oxidation state: in a salt it's usually smaller, and in an alloy it also counts how the atoms share the space.", "Our own script averages the atoms' charges, and gives any maximum of the density on a bond between two like atoms of a non-metal or metalloid to those atoms.", "Electrons between the atoms, as in an electride, count as an atom's unless the density has a maximum there."], "caution": "The crystal's structure or ground state is in some doubt; see the notes after the results.", "structure": {"cell": {"a": 11.305, "b": 4.367, "c": 11.028, "beta": 118.62}, "sites": [["La", "4i", 0.1093, 0, 0.4112], ["La", "4i", 0.2896, 0, 0.8502], ["Cu", "4i", 0.4472, 0, 0.1866], ["Ge", "4i", 0.0418, 0, 0.9126], ["Ge", "4i", 0.3899, 0, 0.3808]], "relaxed_in": "r²SCAN", "starting_structure": "a calculated one from the Alexandria database"}, "values": {"mean_charges_e": {"La": 1.36, "Cu": -0.46, "Ge": -1.12}, "charges_of_unlike_sites_e": {"La1": 1.21, "La2": 1.5, "Ge1": -0.99, "Ge2": -1.26}, "mean_basin_volumes_Å3": {"La": 24.3, "Cu": 18.4, "Ge": 26.2}}, "ground_state": {"method": "r²SCAN", "program": "our DFT code", "energy_above_hull_meV_per_atom": 46, "magnetic_order": "antiferromagnetic"}, "notes_on_the_results": {"notes": ["The remaining notes are on the crystal's structure and ground state.", "DFT often gives a metal weak moments that the real one lacks, so this one's may not be real."]}, "run_times": {"this_property": ["Our DFT code, r²SCAN single point with Bader charges, 2 runs (20 atoms, 256 k-points, spin-polarised): 2.2 to 2.8 min each on 16 vCPUs (AMD EPYC)."]}}